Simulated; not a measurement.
{"formula": "LaCo2SbN", "space_group": "Cmcm", "property": "electric field gradients and quadrupole couplings", "method": {"name": "r²SCAN", "program": "dft", "known_error": "In our tests on 74 crystals, none a known magnet or with a U, 83 quadrupole couplings lay typically 10% from the measured ones, but small ones can be far off, and in four salts with nearly degenerate d orbitals Fe's Mössbauer splittings were mostly 1.6 to 3 times too large."}, "notes": ["The gradients are for atoms at rest. Vzz is the tensor's principal value of largest size. A coupling is the size of eQVzz/h, for the isotope's tabulated quadrupole moment Q (Stone, IAEA, INDC(NDS)-0833, 2021).", "Spin–orbit coupling is left out, which can move the gradients at and beside Sb. In our tests it moved some heavy elements' by next to nothing, and Bi's in Bi₂Se₃ by over half.", "The gradients are those of the magnetic state, whose order, uneven filling of the orbitals or slight distortion can give a site a gradient or an asymmetry that the structure's symmetry forbids. Where it makes a site's atoms differ, the largest is given. An NQR line leaves out the hyperfine field of that order, which would split it.", "The remaining notes are on the crystal's structure and ground state.", "r²SCAN can give a metal moments that are too large, or that the real one lacks, and can choose the wrong order.", "r²SCAN puts the magnetic metals Cr, Fe and Co too low in energy beside many of their compounds, so this crystal's energy above the hull may be too high."], "caution": "Some of these results are doubtful; see the notes after them.", "values": {"sites": {"La": {"Vzz_1e21_V_per_m2": -9.38, "asymmetry": 0.68, "isotope": "139La", "quadrupole_coupling_size_MHz": 46.7, "highest_NQR_line_MHz": 9.53}, "Co": {"Vzz_1e21_V_per_m2": 1.9, "asymmetry": 0.37, "isotope": "59Co", "quadrupole_coupling_size_MHz": 19.3, "highest_NQR_line_MHz": 4.07}, "Sb": {"Vzz_1e21_V_per_m2": -2.36, "asymmetry": 0.69, "Vzz_axis": "along a", "isotope": "121Sb", "quadrupole_coupling_size_MHz": 31.0, "highest_NQR_line_MHz": 8.64}, "N": {"Vzz_1e21_V_per_m2": -0.66, "asymmetry": 0.89, "isotope": "14N", "quadrupole_coupling_size_MHz": 0.324, "highest_NQR_line_MHz": 0.315}}}, "structure": {"cell": {"a": 3.9, "b": 11.737, "c": 7.108}, "sites": [["La", "4c", 0, 0.4565, 0.25], ["Co", "8f", 0, 0.1522, 0.0528], ["Sb", "4c", 0, 0.7306, 0.25], ["N", "4a", 0, 0, 0]], "relaxed_in": "r²SCAN", "starting_structure": "a calculated one, made by putting other elements into a structure from the Materials Project or the Crystallography Open Database and relaxing it with the learned potential PET-OMat"}, "ground_state": {"method": "r²SCAN", "program": "dft", "energy_above_hull_meV_per_atom": 74, "magnetic_order": "antiferromagnetic"}, "notes_on_the_results": {"notes": ["By Löwdin's projections, Sb's p orbital along the axis of Vzz holds 1.27 electrons, and the two across it 1.23 each on average. These counts move charge from anions to cations, so they compare only between sites with like neighbours, and to about 0.03 electron. In our tests an imbalance of under 0.2 electron followed the gradient poorly.", "At La, Co and N, a coarser mesh of k-points may change the gradient by up to a quarter, or by 0.04 × 10²¹ V/m² where it is small.", "Where the asymmetry is near 1, Vzz's sign and axis say little."]}, "run_times": {"this_property": ["r²SCAN single point with electric field gradients, 2 runs (10 atoms, spin-polarised): 67 s (1,152 k-points) and 2.3 min (2,400 k-points) on 16 vCPUs (AMD EPYC).", "r²SCAN single point (10 atoms, 540 k-points, spin-polarised): 77 s on 16 vCPUs (Intel Xeon).", "Together these used 75 vCPU-minutes."]}}